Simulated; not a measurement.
{"material": "amorphous Ta₀.₉Sm₀.₁O₂.₄ on GaN", "family": "amorphous insulators on GaN and silicon carbide", "design": {"channel": "GaN", "host": "Ta", "guest": "Sm", "share": 0.1, "nitrogen": 0}, "what": "one periodic stack of amorphous Ta₀.₉Sm₀.₁O₂.₄ and GaN(0001), with two interfaces", "formula": "Ga120Sm3Ta27H18N120O81", "method": "Quenched from the melt with the learned potential PET-MAD, and partly relaxed in r²SCAN (our DFT code) with the channel's inner planes held. The barriers use this stack's line-up, HSE06 edges for the channel, and dielectric-dependent PBE0 edges for the vibrating glass. The channel is two mirrored halves, whose backs are capped with hydrogen and face each other across a gap.", "check_against_measurements": {"summary": "Barriers for holes were compared with 18 photoemission values from three groups, mostly of simple oxides on GaN. A change of insulator within one group's values was 0.63 eV off, against 1.03 eV for predicting no change, but among the metal oxides alone it was hardly better than predicting no change. Barriers for electrons failed the same check (1.6 eV off, no better than no change), and oxynitrides, the interface's own dipole and the other properties are unchecked.", "properties": {"barrier for holes": {"bar": "missed, with an error in a change of 0.63 eV, where 0.5 was allowed and predicting no change gives 1.03", "least_change_taken_as_resolved": "0.65 eV"}}, "failed": {"barrier for electrons": "an error in a change of 1.63 eV, against a bar of 0.50 and 1.60 for predicting no change"}}, "known_limit": "Against 12 measured cases on GaN and SiC, ten of this method's conduction edges were within about 0.8 eV, as often high as low. MgO's was about 3 eV too low, and that of an oxide of Al and Ti 1.5 eV too high. So a change in the barrier for electrons between insulators was no better than predicting none. Where our DFT code holds a lanthanide's 4f shell in the core, it uses pslibrary's PAW files with an added f projector. That projector was set by agreement with VASP, so a repeat in VASP isn't wholly independent.", "caveats": ["The learned potential treated Sm as Y. DFT has Sm with its 4f shell in the core, so the edges leave out any 4f levels.", "By our own rule, a cell is partly crystallised if its cations' strongest Bragg peak is over half a perfect crystal's. Glassy ones have 0.15 to 0.4 of it, and some lie between.", "The hybrid's gaps of these glasses can miss those of real films by about 2 eV either way. Silica's is 9.9 eV against a measured 8.9 (Afanas'ev and Stesmans, 2000), and MgO's barriers on GaN are 2.3 eV for holes and 0.1 for electrons, against a measured 1.2 and 2.8 (Supardan and colleagues, 2019)."], "against_photoemission": "This very pair wasn't compared. In the check's Ta₂O₅ on GaN, the insulator's conduction edge over the channel's valence edge is 0.78 eV above one group's measured value, and the barrier for holes is 0.44 eV above one group's measured value. This design may miss by another amount.", "quench_ps": 13.8, "partly_crystallised": false, "strongest_bragg_peak_of_the_cations": 0.311, "barriers_ev": {"electrons": 1.332, "holes": 1.184}, "r2scan_gap_at_one_k_point_ev": 2.424, "largest_force_left_ev_angstrom": 0.085, "structure_from_learned_potential": {"lattice_angstrom": [[9.567, 5.524, 0.0], [-9.567, 5.524, 0.0], [0.0, 0.0, 46.523]], "sites_fractional": [["Ga", 0.9984, 0.4984, 0.6021], ["Ga", 0.1625, 0.8336, 0.6044], ["Ga", 0.9994, 0.0036, 0.6014], ["Ga", 0.1674, 0.3357, 0.604], ["Ga", 0.3324, 0.6669, 0.6033], ["Ga", 0.3298, 0.1672, 0.6039], ["Ga", 0.4972, 0.4998, 0.6003], ["Ga", 0.6671, 0.8277, 0.6024], ["Ga", 0.4955, 0.9972, 0.6014], ["Ga", 0.6657, 0.3316, 0.6028], ["Ga", 0.8292, 0.6589, 0.6013], ["Ga", 0.826, 0.158, 0.6054], ["N", 0.1665, 0.6685, 0.5901], ["N", 0.3278, 1.0, 0.5896], ["N", 0.1679, 0.1711, 0.5883], ["N", 0.3294, 0.501, 0.5886], ["N", 0.5004, 0.8306, 0.5894], ["N", 0.4985, 0.3314, 0.5899], ["N", 0.6654, 0.6626, 0.5875], ["N", 0.8295, 0.9971, 0.589], ["N", 0.6639, 0.1637, 0.5897], ["N", 0.832, 0.4951, 0.5877], ["N", 0.9956, 0.8321, 0.59], ["N", 0.9956, 0.3271, 0.5911], ["Ga", 0.1669, 0.6673, 0.5477], ["Ga", 0.332, 0.0002, 0.5475], ["Ga", 0.1676, 0.168, 0.5471], ["Ga", 0.3321, 0.4999, 0.547], ["Ga", 0.5002, 0.8325, 0.5473], ["Ga", 0.4998, 0.3325, 0.5475], ["Ga", 0.6669, 0.6665, 0.5464], ["Ga", 0.8327, 1.0, 0.5473], ["Ga", 0.667, 0.1665, 0.5476], ["Ga", 0.833, 0.4991, 0.5466], ["Ga", 0.9997, 0.8333, 0.5475], ["Ga", 0.9993, 0.3316, 0.5482], ["N", 0.0, 0.5, 0.5335], ["N", 0.1667, 0.8333, 0.5335], ["N", 0.0, 0.0, 0.5335], ["N", 0.1667, 0.3333, 0.5335], ["N", 0.3333, 0.6667, 0.5335], ["N", 0.3333, 0.1667, 0.5335], ["N", 0.5, 0.5, 0.5335], ["N", 0.6667, 0.8333, 0.5335], ["N", 0.5, 0.0, 0.5335], ["N", 0.6667, 0.3333, 0.5335], ["N", 0.8333, 0.6667, 0.5335], ["N", 0.8333, 0.1667, 0.5335], ["Ga", 0.0, 0.5, 0.4914], ["Ga", 0.1667, 0.8333, 0.4914], ["Ga", 0.0, 0.0, 0.4914], ["Ga", 0.1667, 0.3333, 0.4914], ["Ga", 0.3333, 0.6667, 0.4914], ["Ga", 0.3333, 0.1667, 0.4914], ["Ga", 0.5, 0.5, 0.4914], ["Ga", 0.6667, 0.8333, 0.4914], ["Ga", 0.5, 0.0, 0.4914], ["Ga", 0.6667, 0.3333, 0.4914], ["Ga", 0.8333, 0.6667, 0.4914], ["Ga", 0.8333, 0.1667, 0.4914], ["N", 0.1667, 0.6667, 0.4777], ["N", 0.3333, 1.0, 0.4777], ["N", 0.1667, 0.1667, 0.4777], ["N", 0.3333, 0.5, 0.4777], ["N", 0.5, 0.8333, 0.4777], ["N", 0.5, 0.3333, 0.4777], ["N", 0.6667, 0.6667, 0.4777], ["N", 0.8333, 1.0, 0.4777], ["N", 0.6667, 0.1667, 0.4777], ["N", 0.8333, 0.5, 0.4777], ["N", 0.0, 0.8333, 0.4777], ["N", 1.0, 0.3333, 0.4777], ["Ga", 0.1667, 0.6667, 0.4356], ["Ga", 0.3333, 1.0, 0.4356], ["Ga", 0.1667, 0.1667, 0.4356], ["Ga", 0.3333, 0.5, 0.4356], ["Ga", 0.5, 0.8333, 0.4356], ["Ga", 0.5, 0.3333, 0.4356], ["Ga", 0.6667, 0.6667, 0.4356], ["Ga", 0.8333, 1.0, 0.4356], ["Ga", 0.6667, 0.1667, 0.4356], ["Ga", 0.8333, 0.5, 0.4356], ["Ga", 0.0, 0.8333, 0.4356], ["Ga", 1.0, 0.3333, 0.4356], ["N", 0.0, 0.5, 0.4219], ["N", 0.1667, 0.8333, 0.4219], ["N", 0.0, 0.0, 0.4219], ["N", 0.1667, 0.3333, 0.4219], ["N", 0.3333, 0.6667, 0.4219], ["N", 0.3333, 0.1667, 0.4219], ["N", 0.5, 0.5, 0.4219], ["N", 0.6667, 0.8333, 0.4219], ["N", 0.5, 0.0, 0.4219], ["N", 0.6667, 0.3333, 0.4219], ["N", 0.8333, 0.6667, 0.4219], ["N", 0.8333, 0.1667, 0.4219], ["Ga", 0.0, 0.5, 0.3798], ["Ga", 0.1667, 0.8333, 0.3798], ["Ga", 0.0, 0.0, 0.3798], ["Ga", 0.1667, 0.3333, 0.3798], ["Ga", 0.3333, 0.6667, 0.3798], ["Ga", 0.3333, 0.1667, 0.3798], ["Ga", 0.5, 0.5, 0.3798], ["Ga", 0.6667, 0.8333, 0.3798], ["Ga", 0.5, 0.0, 0.3798], ["Ga", 0.6667, 0.3333, 0.3798], ["Ga", 0.8333, 0.6667, 0.3798], ["Ga", 0.8333, 0.1667, 0.3798], ["N", 0.1667, 0.6667, 0.366], ["N", 0.3333, 1.0, 0.366], ["N", 0.1667, 0.1667, 0.366], ["N", 0.3333, 0.5, 0.366], ["N", 0.5, 0.8333, 0.366], ["N", 0.5, 0.3333, 0.366], ["N", 0.6667, 0.6667, 0.366], ["N", 0.8333, 1.0, 0.366], ["N", 0.6667, 0.1667, 0.366], ["N", 0.8333, 0.5, 0.366], ["N", 0.0, 0.8333, 0.366], ["N", 1.0, 0.3333, 0.366], ["H", 0.3333, 1.0, 0.3441], ["H", 0.1667, 0.1667, 0.3441], ["H", 0.3333, 0.5, 0.3441], ["H", 0.5, 0.8333, 0.3441], ["H", 0.6667, 0.6667, 0.3441], ["H", 0.6667, 0.1667, 0.3441], ["H", 0.8333, 0.5, 0.3441], ["H", 0.0, 0.8333, 0.3441], ["H", 1.0, 0.3333, 0.3441], ["Ga", 0.9979, 0.5046, 0.0008], ["Ga", 0.1656, 0.8333, 0.0006], ["Ga", 0.0043, 0.004, 0.0021], ["Ga", 0.1621, 0.337, 0.9989], ["Ga", 0.3298, 0.6649, 0.9996], ["Ga", 0.3333, 0.1682, 0.9981], ["Ga", 0.5059, 0.5052, 0.998], ["Ga", 0.6679, 0.8376, 0.0002], ["Ga", 0.4956, 0.9975, 0.0019], ["Ga", 0.6682, 0.3359, 0.0028], ["Ga", 0.8344, 0.6721, 0.0002], ["Ga", 0.8305, 0.169, 0.0001], ["N", 0.1676, 0.6689, 0.0145], ["N", 0.3306, 0.0023, 0.0136], ["N", 0.1719, 0.176, 0.0132], ["N", 0.3356, 0.5007, 0.012], ["N", 0.497, 0.8304, 0.0142], ["N", 0.4988, 0.3358, 0.0128], ["N", 0.6676, 0.6711, 0.0135], ["N", 0.8361, 0.0043, 0.0138], ["N", 0.6619, 0.1649, 0.0147], ["N", 0.8332, 0.5062, 0.0148], ["N", 0.0012, 0.8341, 0.0152], ["N", 0.9956, 0.3351, 0.014], ["Ga", 0.1671, 0.6671, 0.056], ["Ga", 0.3326, 0.0006, 0.0557], ["Ga", 0.1683, 0.1688, 0.0554], ["Ga", 0.334, 0.5001, 0.0548], ["Ga", 0.4994, 0.8322, 0.0559], ["Ga", 0.4991, 0.3337, 0.0552], ["Ga", 0.6668, 0.6671, 0.0555], ["Ga", 0.8337, 0.0006, 0.0558], ["Ga", 0.6664, 0.1662, 0.0563], ["Ga", 0.8342, 0.5017, 0.0562], ["Ga", 0.0002, 0.8328, 0.0563], ["Ga", 0.9995, 0.3334, 0.0557], ["N", 0.0, 0.5, 0.0696], ["N", 0.1667, 0.8333, 0.0696], ["N", 0.0, 0.0, 0.0696], ["N", 0.1667, 0.3333, 0.0696], ["N", 0.3333, 0.6667, 0.0696], ["N", 0.3333, 0.1667, 0.0696], ["N", 0.5, 0.5, 0.0696], ["N", 0.6667, 0.8333, 0.0696], ["N", 0.5, 0.0, 0.0696], ["N", 0.6667, 0.3333, 0.0696], ["N", 0.8333, 0.6667, 0.0696], ["N", 0.8333, 0.1667, 0.0696], ["Ga", 0.0, 0.5, 0.1117], ["Ga", 0.1667, 0.8333, 0.1117], ["Ga", 0.0, 0.0, 0.1117], ["Ga", 0.1667, 0.3333, 0.1117], ["Ga", 0.3333, 0.6667, 0.1117], ["Ga", 0.3333, 0.1667, 0.1117], ["Ga", 0.5, 0.5, 0.1117], ["Ga", 0.6667, 0.8333, 0.1117], ["Ga", 0.5, 0.0, 0.1117], ["Ga", 0.6667, 0.3333, 0.1117], ["Ga", 0.8333, 0.6667, 0.1117], ["Ga", 0.8333, 0.1667, 0.1117], ["N", 0.1667, 0.6667, 0.1254], ["N", 0.3333, 1.0, 0.1254], ["N", 0.1667, 0.1667, 0.1254], ["N", 0.3333, 0.5, 0.1254], ["N", 0.5, 0.8333, 0.1254], ["N", 0.5, 0.3333, 0.1254], ["N", 0.6667, 0.6667, 0.1254], ["N", 0.8333, 1.0, 0.1254], ["N", 0.6667, 0.1667, 0.1254], ["N", 0.8333, 0.5, 0.1254], ["N", 0.0, 0.8333, 0.1254], ["N", 1.0, 0.3333, 0.1254], ["Ga", 0.1667, 0.6667, 0.1675], ["Ga", 0.3333, 1.0, 0.1675], ["Ga", 0.1667, 0.1667, 0.1675], ["Ga", 0.3333, 0.5, 0.1675], ["Ga", 0.5, 0.8333, 0.1675], ["Ga", 0.5, 0.3333, 0.1675], ["Ga", 0.6667, 0.6667, 0.1675], ["Ga", 0.8333, 1.0, 0.1675], ["Ga", 0.6667, 0.1667, 0.1675], ["Ga", 0.8333, 0.5, 0.1675], ["Ga", 0.0, 0.8333, 0.1675], ["Ga", 1.0, 0.3333, 0.1675], ["N", 0.0, 0.5, 0.1812], ["N", 0.1667, 0.8333, 0.1812], ["N", 0.0, 0.0, 0.1812], ["N", 0.1667, 0.3333, 0.1812], ["N", 0.3333, 0.6667, 0.1812], ["N", 0.3333, 0.1667, 0.1812], ["N", 0.5, 0.5, 0.1812], ["N", 0.6667, 0.8333, 0.1812], ["N", 0.5, 0.0, 0.1812], ["N", 0.6667, 0.3333, 0.1812], ["N", 0.8333, 0.6667, 0.1812], ["N", 0.8333, 0.1667, 0.1812], ["Ga", 0.0, 0.5, 0.2233], ["Ga", 0.1667, 0.8333, 0.2233], ["Ga", 0.0, 0.0, 0.2233], ["Ga", 0.1667, 0.3333, 0.2233], ["Ga", 0.3333, 0.6667, 0.2233], ["Ga", 0.3333, 0.1667, 0.2233], ["Ga", 0.5, 0.5, 0.2233], ["Ga", 0.6667, 0.8333, 0.2233], ["Ga", 0.5, 0.0, 0.2233], ["Ga", 0.6667, 0.3333, 0.2233], ["Ga", 0.8333, 0.6667, 0.2233], ["Ga", 0.8333, 0.1667, 0.2233], ["N", 0.1667, 0.6667, 0.2371], ["N", 0.3333, 1.0, 0.2371], ["N", 0.1667, 0.1667, 0.2371], ["N", 0.3333, 0.5, 0.2371], ["N", 0.5, 0.8333, 0.2371], ["N", 0.5, 0.3333, 0.2371], ["N", 0.6667, 0.6667, 0.2371], ["N", 0.8333, 1.0, 0.2371], ["N", 0.6667, 0.1667, 0.2371], ["N", 0.8333, 0.5, 0.2371], ["N", 0.0, 0.8333, 0.2371], ["N", 1.0, 0.3333, 0.2371], ["H", 0.3333, 1.0, 0.259], ["H", 0.1667, 0.1667, 0.259], ["H", 0.3333, 0.5, 0.259], ["H", 0.5, 0.8333, 0.259], ["H", 0.6667, 0.6667, 0.259], ["H", 0.6667, 0.1667, 0.259], ["H", 0.8333, 0.5, 0.259], ["H", 0.0, 0.8333, 0.259], ["H", 1.0, 0.3333, 0.259], ["O", 0.8891, 0.9347, 0.8601], ["Ta", 0.5957, 0.8296, 0.7235], ["O", 0.734, 0.5182, 0.6909], ["O", 0.7714, 0.0137, 0.9075], ["O", 0.0525, 0.0033, 0.965], ["O", 0.8205, 0.3019, 0.688], ["O", 0.0437, 0.0411, 0.7638], ["O", 0.2, 0.364, 0.6446], ["O", 0.6688, 0.8706, 0.9617], ["O", 0.7048, 0.3579, 0.9644], ["O", 0.2668, 0.1528, 0.8097], ["Ta", 0.405, 0.1539, 0.9206], ["O", 0.3166, 0.5245, 0.8514], ["Ta", 0.7424, 0.3977, 0.7759], ["O", 0.4732, 0.9599, 0.9622], ["O", 0.8213, 0.4252, 0.7381], ["Ta", 0.6265, 0.6227, 0.7637], ["O", 0.2708, 0.6088, 0.8028], ["O", 0.0248, 0.7654, 0.9056], ["O", 0.8881, 0.448, 0.7994], ["O", 0.3637, 0.1663, 0.9581], ["O", 0.5755, 0.7338, 0.8543], ["Ta", 0.4342, 0.6571, 0.8221], ["O", 0.6706, 0.2029, 0.772], ["O", 0.281, 0.861, 0.6925], ["O", 0.8082, 0.6176, 0.7652], ["O", 0.4519, 0.9573, 0.6394], ["Ta", 0.7972, 0.1236, 0.6845], ["O", 0.4204, 0.6942, 0.6938], ["O", 0.7661, 0.0337, 0.7232], ["Sm", 0.0922, 0.6363, 0.8042], ["O", 0.7906, 0.1584, 0.9614], ["O", 0.5865, 0.9552, 0.6874], ["O", 0.2807, 0.1845, 0.8986], ["O", 0.0087, 0.5263, 0.9621], ["O", 0.5403, 0.559, 0.6892], ["O", 0.1485, 0.0334, 0.6914], ["O", 0.0605, 0.6461, 0.8519], ["O", 0.4943, 0.6477, 0.7425], ["O", 0.7367, 0.8179, 0.7515], ["Ta", 0.1043, 0.4729, 0.9353], ["O", 0.9788, 0.1474, 0.6887], ["O", 0.0128, 0.9858, 0.9132], ["O", 0.9825, 0.4984, 0.6411], ["O", 0.7927, 0.6028, 0.6395], ["Sm", 0.517, 0.357, 0.7066], ["O", 0.4557, 0.0625, 0.8037], ["O", 0.6791, 0.3278, 0.6426], ["O", 0.5558, 0.3406, 0.914], ["O", 0.5018, 0.1481, 0.8554], ["Ta", 0.9482, 0.6232, 0.7337], ["Ta", 0.8302, 0.4544, 0.6648], ["O", 0.3142, 0.9533, 0.912], ["Ta", 0.4069, 0.8394, 0.6704], ["Ta", 0.715, 0.6849, 0.667], ["O", 0.6022, 0.15, 0.9206], ["Ta", 0.1628, 0.1761, 0.6647], ["O", 0.4198, 0.3486, 0.8508], ["O", 0.5175, 0.1712, 0.7244], ["O", 0.5015, 0.9105, 0.7455], ["O", 0.9213, 0.3693, 0.9171], ["Ta", 0.4978, 0.9793, 0.8388], ["O", 0.1962, 0.6684, 0.9104], ["O", 0.0259, 0.0638, 0.6388], ["Ta", 0.6188, 0.5531, 0.9217], ["O", 0.7895, 0.1149, 0.6443], ["O", 0.089, 0.6447, 0.7556], ["O", 0.7027, 0.7366, 0.9055], ["O", 0.3097, 0.1807, 0.6433], ["O", 0.337, 0.6647, 0.6445], ["O", 0.5601, 0.439, 0.7489], ["O", 0.4566, 0.4946, 0.9003], ["O", 0.4902, 0.5201, 0.6396], ["O", 0.1612, 0.944, 0.8617], ["Ta", 0.2926, 0.3864, 0.8771], ["O", 0.2977, 0.0172, 0.7568], ["O", 0.1404, 0.8316, 0.6439], ["O", 0.6548, 0.0003, 0.858], ["O", 0.0898, 0.8342, 0.7999], ["O", 0.2972, 0.6536, 0.9593], ["Ta", 0.6636, 0.006, 0.9387], ["O", 0.7817, 0.5305, 0.916], ["Ta", 0.3722, 0.5202, 0.6685], ["Ta", 0.1575, 0.7753, 0.8784], ["O", 0.3427, 0.8441, 0.858], ["O", 0.0044, 0.6273, 0.6927], ["O", 0.3034, 0.346, 0.6905], ["O", 0.5442, 0.6027, 0.7999], ["O", 0.6814, 0.7919, 0.6407], ["Ta", 0.0916, 0.8345, 0.6823], ["O", 0.1279, 0.2169, 0.8619], ["O", 0.1654, 0.8308, 0.9595], ["O", 0.8557, 0.7161, 0.9608], ["O", 0.9138, 0.8089, 0.6727], ["O", 0.5027, 0.8484, 0.8122], ["Ta", 0.4492, 0.2353, 0.8269], ["O", 0.593, 0.3652, 0.8035], ["O", 0.1336, 0.3603, 0.9606], ["O", 0.496, 0.8477, 0.9153], ["O", 0.006, 0.8156, 0.725], ["Sm", 0.9348, 0.9712, 0.7231], ["Ta", 0.1658, 0.0052, 0.7833], ["Ta", 0.0761, 0.0395, 0.8765], ["O", 0.5512, 0.5316, 0.9589], ["Ta", 0.4928, 0.0673, 0.757], ["O", 0.1842, 0.4154, 0.9041], ["Ta", 0.3397, 0.8149, 0.9355], ["Ta", 0.7137, 0.8732, 0.8771], ["O", 0.724, 0.8136, 0.6975], ["Ta", 0.0139, 0.8493, 0.9417], ["Ta", 0.7446, 0.3495, 0.9273]]}, "structure_after_r2scan": {"lattice_angstrom": [[9.567, 5.524, 0.0], [-9.567, 5.524, 0.0], [0.0, 0.0, 46.523]], "sites_fractional": [["Ga", 0.0016, 0.4981, 0.6018], ["Ga", 0.166, 0.8331, 0.6043], ["Ga", 0.0029, 0.0038, 0.6016], ["Ga", 0.1706, 0.3356, 0.604], ["Ga", 0.3354, 0.6663, 0.6034], ["Ga", 0.3334, 0.167, 0.6035], ["Ga", 0.4998, 0.4989, 0.5999], ["Ga", 0.6707, 0.8271, 0.6028], ["Ga", 0.4991, 0.9969, 0.6017], ["Ga", 0.669, 0.3314, 0.603], ["Ga", 0.8326, 0.6588, 0.601], ["Ga", 0.829, 0.1574, 0.6053], ["N", 0.1696, 0.6681, 0.5899], ["N", 0.3315, 0.9994, 0.5896], ["N", 0.1711, 0.1713, 0.5883], ["N", 0.3321, 0.5008, 0.5885], ["N", 0.5037, 0.8301, 0.5896], ["N", 0.5021, 0.3311, 0.5896], ["N", 0.6685, 0.6624, 0.5875], ["N", 0.8325, 0.9965, 0.5891], ["N", 0.6669, 0.1634, 0.5898], ["N", 0.8348, 0.4945, 0.5876], ["N", 0.9992, 0.8323, 0.59], ["N", 0.9984, 0.3266, 0.591], ["Ga", 0.1674, 0.6674, 0.5476], ["Ga", 0.3326, 0.0001, 0.5476], ["Ga", 0.1679, 0.1681, 0.5471], ["Ga", 0.3323, 0.5, 0.5469], ["Ga", 0.5006, 0.8324, 0.5475], ["Ga", 0.5003, 0.3324, 0.5474], ["Ga", 0.6672, 0.6667, 0.5464], ["Ga", 0.833, 0.9998, 0.5474], ["Ga", 0.6673, 0.1665, 0.5477], ["Ga", 0.8332, 0.499, 0.5466], ["Ga", 0.0002, 0.8334, 0.5476], ["Ga", 0.9996, 0.3315, 0.5482], ["N", 0.0, 0.5, 0.5335], ["N", 0.1667, 0.8333, 0.5335], ["N", 0.0, 0.0, 0.5335], ["N", 0.1667, 0.3333, 0.5335], ["N", 0.3333, 0.6667, 0.5335], ["N", 0.3333, 0.1667, 0.5335], ["N", 0.5, 0.5, 0.5335], ["N", 0.6667, 0.8333, 0.5335], ["N", 0.5, 0.0, 0.5335], ["N", 0.6667, 0.3333, 0.5335], ["N", 0.8333, 0.6667, 0.5335], ["N", 0.8333, 0.1667, 0.5335], ["Ga", 0.0, 0.5, 0.4914], ["Ga", 0.1667, 0.8333, 0.4914], ["Ga", 0.0, 0.0, 0.4914], ["Ga", 0.1667, 0.3333, 0.4914], ["Ga", 0.3333, 0.6667, 0.4914], ["Ga", 0.3333, 0.1667, 0.4914], ["Ga", 0.5, 0.5, 0.4914], ["Ga", 0.6667, 0.8333, 0.4914], ["Ga", 0.5, 0.0, 0.4914], ["Ga", 0.6667, 0.3333, 0.4914], ["Ga", 0.8333, 0.6667, 0.4914], ["Ga", 0.8333, 0.1667, 0.4914], ["N", 0.1667, 0.6667, 0.4777], ["N", 0.3333, 1.0, 0.4777], ["N", 0.1667, 0.1667, 0.4777], ["N", 0.3333, 0.5, 0.4777], ["N", 0.5, 0.8333, 0.4777], ["N", 0.5, 0.3333, 0.4777], ["N", 0.6667, 0.6667, 0.4777], ["N", 0.8333, 1.0, 0.4777], ["N", 0.6667, 0.1667, 0.4777], ["N", 0.8333, 0.5, 0.4777], ["N", 0.0, 0.8333, 0.4777], ["N", 1.0, 0.3333, 0.4777], ["Ga", 0.1667, 0.6667, 0.4356], ["Ga", 0.3333, 1.0, 0.4356], ["Ga", 0.1667, 0.1667, 0.4356], ["Ga", 0.3333, 0.5, 0.4356], ["Ga", 0.5, 0.8333, 0.4356], ["Ga", 0.5, 0.3333, 0.4356], ["Ga", 0.6667, 0.6667, 0.4356], ["Ga", 0.8333, 1.0, 0.4356], ["Ga", 0.6667, 0.1667, 0.4356], ["Ga", 0.8333, 0.5, 0.4356], ["Ga", 0.0, 0.8333, 0.4356], ["Ga", 1.0, 0.3333, 0.4356], ["N", 0.0, 0.5, 0.4219], ["N", 0.1667, 0.8333, 0.4219], ["N", 0.0, 0.0, 0.4219], ["N", 0.1667, 0.3333, 0.4219], ["N", 0.3333, 0.6667, 0.4219], ["N", 0.3333, 0.1667, 0.4219], ["N", 0.5, 0.5, 0.4219], ["N", 0.6667, 0.8333, 0.4219], ["N", 0.5, 0.0, 0.4219], ["N", 0.6667, 0.3333, 0.4219], ["N", 0.8333, 0.6667, 0.4219], ["N", 0.8333, 0.1667, 0.4219], ["Ga", 0.0, 0.5, 0.3798], ["Ga", 0.1667, 0.8333, 0.3798], ["Ga", 0.0, 0.0, 0.3798], ["Ga", 0.1667, 0.3333, 0.3798], ["Ga", 0.3333, 0.6667, 0.3798], ["Ga", 0.3333, 0.1667, 0.3798], ["Ga", 0.5, 0.5, 0.3798], ["Ga", 0.6667, 0.8333, 0.3798], ["Ga", 0.5, 0.0, 0.3798], ["Ga", 0.6667, 0.3333, 0.3798], ["Ga", 0.8333, 0.6667, 0.3798], ["Ga", 0.8333, 0.1667, 0.3798], ["N", 0.1667, 0.6667, 0.366], ["N", 0.3333, 1.0, 0.366], ["N", 0.1667, 0.1667, 0.366], ["N", 0.3333, 0.5, 0.366], ["N", 0.5, 0.8333, 0.366], ["N", 0.5, 0.3333, 0.366], ["N", 0.6667, 0.6667, 0.366], ["N", 0.8333, 1.0, 0.366], ["N", 0.6667, 0.1667, 0.366], ["N", 0.8333, 0.5, 0.366], ["N", 0.0, 0.8333, 0.366], ["N", 1.0, 0.3333, 0.366], ["H", 0.3333, 1.0, 0.3441], ["H", 0.1667, 0.1667, 0.3441], ["H", 0.3333, 0.5, 0.3441], ["H", 0.5, 0.8333, 0.3441], ["H", 0.6667, 0.6667, 0.3441], ["H", 0.6667, 0.1667, 0.3441], ["H", 0.8333, 0.5, 0.3441], ["H", 0.0, 0.8333, 0.3441], ["H", 1.0, 0.3333, 0.3441], ["Ga", 0.9943, 0.5006, 0.9991], ["Ga", 0.1628, 0.8339, 0.0], ["Ga", 0.9996, 0.0022, 0.0023], ["Ga", 0.1638, 0.3365, 0.9994], ["Ga", 0.3289, 0.6648, 0.9998], ["Ga", 0.3371, 0.1693, 0.9983], ["Ga", 0.5072, 0.5054, 0.9982], ["Ga", 0.6678, 0.8385, 0.0012], ["Ga", 0.4964, 0.9978, 0.002], ["Ga", 0.6679, 0.336, 0.0039], ["Ga", 0.8326, 0.6713, 0.9997], ["Ga", 0.8319, 0.17, 0.0007], ["N", 0.1634, 0.6669, 0.0133], ["N", 0.33, 0.0008, 0.0134], ["N", 0.1712, 0.1724, 0.0125], ["N", 0.3366, 0.5014, 0.0122], ["N", 0.4955, 0.8299, 0.0143], ["N", 0.4988, 0.3363, 0.0136], ["N", 0.668, 0.6718, 0.0139], ["N", 0.8347, 0.0057, 0.0148], ["N", 0.6626, 0.1644, 0.015], ["N", 0.8348, 0.5075, 0.0148], ["N", 0.9993, 0.8337, 0.0149], ["N", 0.9977, 0.3361, 0.0141], ["Ga", 0.1659, 0.6666, 0.0554], ["Ga", 0.3324, 0.0002, 0.0556], ["Ga", 0.1682, 0.1682, 0.0552], ["Ga", 0.3344, 0.5004, 0.0549], ["Ga", 0.4991, 0.8322, 0.056], ["Ga", 0.4989, 0.3338, 0.0556], ["Ga", 0.6671, 0.6671, 0.0556], ["Ga", 0.8335, 0.0009, 0.0562], ["Ga", 0.6664, 0.1658, 0.0565], ["Ga", 0.835, 0.5024, 0.0562], ["Ga", 0.9997, 0.8325, 0.0561], ["Ga", 0.9996, 0.3339, 0.0557], ["N", 0.0, 0.5, 0.0696], ["N", 0.1667, 0.8333, 0.0696], ["N", 0.0, 0.0, 0.0696], ["N", 0.1667, 0.3333, 0.0696], ["N", 0.3333, 0.6667, 0.0696], ["N", 0.3333, 0.1667, 0.0696], ["N", 0.5, 0.5, 0.0696], ["N", 0.6667, 0.8333, 0.0696], ["N", 0.5, 0.0, 0.0696], ["N", 0.6667, 0.3333, 0.0696], ["N", 0.8333, 0.6667, 0.0696], ["N", 0.8333, 0.1667, 0.0696], ["Ga", 0.0, 0.5, 0.1117], ["Ga", 0.1667, 0.8333, 0.1117], ["Ga", 0.0, 0.0, 0.1117], ["Ga", 0.1667, 0.3333, 0.1117], ["Ga", 0.3333, 0.6667, 0.1117], ["Ga", 0.3333, 0.1667, 0.1117], ["Ga", 0.5, 0.5, 0.1117], ["Ga", 0.6667, 0.8333, 0.1117], ["Ga", 0.5, 0.0, 0.1117], ["Ga", 0.6667, 0.3333, 0.1117], ["Ga", 0.8333, 0.6667, 0.1117], ["Ga", 0.8333, 0.1667, 0.1117], ["N", 0.1667, 0.6667, 0.1254], ["N", 0.3333, 1.0, 0.1254], ["N", 0.1667, 0.1667, 0.1254], ["N", 0.3333, 0.5, 0.1254], ["N", 0.5, 0.8333, 0.1254], ["N", 0.5, 0.3333, 0.1254], ["N", 0.6667, 0.6667, 0.1254], ["N", 0.8333, 1.0, 0.1254], ["N", 0.6667, 0.1667, 0.1254], ["N", 0.8333, 0.5, 0.1254], ["N", 0.0, 0.8333, 0.1254], ["N", 1.0, 0.3333, 0.1254], ["Ga", 0.1667, 0.6667, 0.1675], ["Ga", 0.3333, 1.0, 0.1675], ["Ga", 0.1667, 0.1667, 0.1675], ["Ga", 0.3333, 0.5, 0.1675], ["Ga", 0.5, 0.8333, 0.1675], ["Ga", 0.5, 0.3333, 0.1675], ["Ga", 0.6667, 0.6667, 0.1675], ["Ga", 0.8333, 1.0, 0.1675], ["Ga", 0.6667, 0.1667, 0.1675], ["Ga", 0.8333, 0.5, 0.1675], ["Ga", 0.0, 0.8333, 0.1675], ["Ga", 1.0, 0.3333, 0.1675], ["N", 0.0, 0.5, 0.1812], ["N", 0.1667, 0.8333, 0.1812], ["N", 0.0, 0.0, 0.1812], ["N", 0.1667, 0.3333, 0.1812], ["N", 0.3333, 0.6667, 0.1812], ["N", 0.3333, 0.1667, 0.1812], ["N", 0.5, 0.5, 0.1812], ["N", 0.6667, 0.8333, 0.1812], ["N", 0.5, 0.0, 0.1812], ["N", 0.6667, 0.3333, 0.1812], ["N", 0.8333, 0.6667, 0.1812], ["N", 0.8333, 0.1667, 0.1812], ["Ga", 0.0, 0.5, 0.2233], ["Ga", 0.1667, 0.8333, 0.2233], ["Ga", 0.0, 0.0, 0.2233], ["Ga", 0.1667, 0.3333, 0.2233], ["Ga", 0.3333, 0.6667, 0.2233], ["Ga", 0.3333, 0.1667, 0.2233], ["Ga", 0.5, 0.5, 0.2233], ["Ga", 0.6667, 0.8333, 0.2233], ["Ga", 0.5, 0.0, 0.2233], ["Ga", 0.6667, 0.3333, 0.2233], ["Ga", 0.8333, 0.6667, 0.2233], ["Ga", 0.8333, 0.1667, 0.2233], ["N", 0.1667, 0.6667, 0.2371], ["N", 0.3333, 1.0, 0.2371], ["N", 0.1667, 0.1667, 0.2371], ["N", 0.3333, 0.5, 0.2371], ["N", 0.5, 0.8333, 0.2371], ["N", 0.5, 0.3333, 0.2371], ["N", 0.6667, 0.6667, 0.2371], ["N", 0.8333, 1.0, 0.2371], ["N", 0.6667, 0.1667, 0.2371], ["N", 0.8333, 0.5, 0.2371], ["N", 0.0, 0.8333, 0.2371], ["N", 1.0, 0.3333, 0.2371], ["H", 0.3333, 1.0, 0.259], ["H", 0.1667, 0.1667, 0.259], ["H", 0.3333, 0.5, 0.259], ["H", 0.5, 0.8333, 0.259], ["H", 0.6667, 0.6667, 0.259], ["H", 0.6667, 0.1667, 0.259], ["H", 0.8333, 0.5, 0.259], ["H", 0.0, 0.8333, 0.259], ["H", 1.0, 0.3333, 0.259], ["O", 0.9297, 0.9557, 0.8615], ["Ta", 0.6082, 0.8271, 0.7235], ["O", 0.7473, 0.5231, 0.6908], ["O", 0.7972, 0.0151, 0.91], ["O", 0.0036, 0.9828, 0.9642], ["O", 0.8285, 0.3023, 0.6875], ["O", 0.0623, 0.0389, 0.7674], ["O", 0.2057, 0.3635, 0.6444], ["O", 0.6773, 0.8781, 0.9631], ["O", 0.7017, 0.3535, 0.9662], ["O", 0.2869, 0.1514, 0.8125], ["Ta", 0.4414, 0.168, 0.9227], ["O", 0.3586, 0.544, 0.8549], ["Ta", 0.7519, 0.3901, 0.7737], ["O", 0.4809, 0.9646, 0.9624], ["O", 0.8383, 0.4283, 0.7366], ["Ta", 0.6527, 0.6291, 0.7638], ["O", 0.3071, 0.6109, 0.8042], ["O", 0.0403, 0.7858, 0.9034], ["O", 0.8993, 0.4492, 0.7972], ["O", 0.3759, 0.1689, 0.9589], ["O", 0.6239, 0.7404, 0.8551], ["Ta", 0.4706, 0.6652, 0.8237], ["O", 0.691, 0.1978, 0.7724], ["O", 0.2941, 0.8626, 0.693], ["O", 0.8344, 0.6296, 0.7638], ["O", 0.4634, 0.9597, 0.6398], ["Ta", 0.8074, 0.1244, 0.6843], ["O", 0.4309, 0.6932, 0.6939], ["O", 0.7765, 0.0352, 0.7228], ["Sm", 0.1144, 0.6295, 0.8047], ["O", 0.8071, 0.1718, 0.9613], ["O", 0.5979, 0.9508, 0.6873], ["O", 0.3296, 0.2086, 0.8987], ["O", 0.9815, 0.4913, 0.9593], ["O", 0.5507, 0.5597, 0.6881], ["O", 0.162, 0.0369, 0.691], ["O", 0.0772, 0.6554, 0.8525], ["O", 0.5161, 0.6404, 0.7411], ["O", 0.7499, 0.8257, 0.7528], ["Ta", 0.1268, 0.4754, 0.9339], ["O", 0.9915, 0.1542, 0.6883], ["O", 0.0635, 0.0196, 0.9146], ["O", 0.9911, 0.4998, 0.6408], ["O", 0.8037, 0.6055, 0.6393], ["Sm", 0.5267, 0.3525, 0.7067], ["O", 0.4772, 0.0598, 0.8054], ["O", 0.6873, 0.3309, 0.6428], ["O", 0.594, 0.3545, 0.9183], ["O", 0.5321, 0.1547, 0.8565], ["Ta", 0.9698, 0.627, 0.7339], ["Ta", 0.8407, 0.4565, 0.6647], ["O", 0.3386, 0.9643, 0.9127], ["Ta", 0.4168, 0.8385, 0.6703], ["Ta", 0.7284, 0.6869, 0.6673], ["O", 0.632, 0.1586, 0.9219], ["Ta", 0.1707, 0.1769, 0.6644], ["O", 0.4529, 0.3613, 0.8505], ["O", 0.5293, 0.1657, 0.7274], ["O", 0.5132, 0.9022, 0.7467], ["O", 0.9549, 0.3654, 0.9142], ["Ta", 0.5248, 0.9832, 0.8417], ["O", 0.2084, 0.6779, 0.9101], ["O", 0.0321, 0.0618, 0.639], ["Ta", 0.6634, 0.5639, 0.9262], ["O", 0.7959, 0.1137, 0.6442], ["O", 0.1116, 0.6432, 0.7549], ["O", 0.7599, 0.7537, 0.9085], ["O", 0.3173, 0.1817, 0.6428], ["O", 0.345, 0.6644, 0.6444], ["O", 0.5919, 0.4411, 0.75], ["O", 0.5144, 0.5185, 0.9007], ["O", 0.4923, 0.5146, 0.639], ["O", 0.1993, 0.9644, 0.8617], ["Ta", 0.3435, 0.4056, 0.8797], ["O", 0.3125, 0.0086, 0.7596], ["O", 0.154, 0.8324, 0.6438], ["O", 0.6774, 0.9973, 0.8615], ["O", 0.1062, 0.8297, 0.8022], ["O", 0.2925, 0.6576, 0.9597], ["Ta", 0.6826, 0.0139, 0.9387], ["O", 0.824, 0.5345, 0.9178], ["Ta", 0.3806, 0.5196, 0.6683], ["Ta", 0.1756, 0.7873, 0.8783], ["O", 0.3655, 0.848, 0.8595], ["O", 0.0168, 0.6285, 0.6921], ["O", 0.3116, 0.3458, 0.6905], ["O", 0.5758, 0.6088, 0.8004], ["O", 0.6879, 0.7895, 0.641], ["Ta", 0.105, 0.8358, 0.6822], ["O", 0.1685, 0.2431, 0.865], ["O", 0.1503, 0.8347, 0.9592], ["O", 0.842, 0.6967, 0.9593], ["O", 0.9274, 0.8103, 0.6728], ["O", 0.5371, 0.8554, 0.8148], ["Ta", 0.4727, 0.2369, 0.828], ["O", 0.6086, 0.3596, 0.8028], ["O", 0.1458, 0.3647, 0.9611], ["O", 0.5139, 0.8491, 0.9162], ["O", 0.0307, 0.8199, 0.7249], ["Sm", 0.9556, 0.9805, 0.725], ["Ta", 0.1845, 0.0023, 0.7864], ["Ta", 0.1176, 0.0631, 0.8775], ["O", 0.5579, 0.5297, 0.9597], ["Ta", 0.5077, 0.0594, 0.7593], ["O", 0.2386, 0.4408, 0.9078], ["Ta", 0.3579, 0.8235, 0.9346], ["Ta", 0.7533, 0.8791, 0.8787], ["O", 0.739, 0.8121, 0.6984], ["Ta", 0.0027, 0.8478, 0.9401], ["Ta", 0.7908, 0.362, 0.9325]]}, "definitions": "The barrier for holes is the channel's valence edge less the insulator's, and that for electrons is the insulator's conduction edge less the channel's. By our own rule, the glass's valence edge passes over one filled level for every 20 anions, which in oxides usually puts it 0.2 to 0.7 eV under the highest, and with nitrogen can put it further. Its conduction edge passes over up to as many empty levels that are spread over fewer than ten atoms.", "run_times": ["r²SCAN and HSE06 on the channel's crystal in our DFT code (4 atoms): 11 s on 16 vCPUs (Intel Xeon).", "melt, quench and vibrations of the glass with PET-MAD, 6 runs (102 atoms): 1,715 to 2,418 s each on 4 vCPUs (AMD EPYC).", "r²SCAN relaxation of the glass in our DFT code, 6 runs (102 atoms): 250 to 516 s each on 16 vCPUs (AMD EPYC, Intel Xeon).", "levels of the glass in our DFT code, once with HSE06 and twice with dielectric-dependent PBE0, 6 runs (102 atoms): 305 to 469 s each on 16 vCPUs (AMD EPYC, Intel Xeon).", "melt and quench of the insulator on the channel with PET-MAD, 10 runs (279 atoms): 1,454 to 2,737 s each on 16 vCPUs (AMD EPYC).", "r²SCAN relaxation of the stack in our DFT code, 10 runs (369 atoms): 457 to 1,137 s each on 16 vCPUs (Intel Xeon)."]}